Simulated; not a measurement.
{"step": "CH3CH2CH2N(CH3)CH3* → CH3CHCH2N(CH3)CH3* + H*", "face": "θ-CuAl₂(001)", "about": "Part of a network of reactions for the thermal atomic layer deposition of CuAl2 on itself. The slab was cut from the crystal at rev-vdW-DF2's lattice (a = 6.044, c = 4.870 Å), and is 7.1 Å thick, with its lowest 55% of atoms held and Al outermost. In rev-vdW-DF2 it had the lowest surface energy of 29 endings of 9 low-index faces that aren't polar, each in its smallest cell, at chemical potentials midway between those of the film's equilibria with its two neighbouring solids. In rev-vdW-DF2's tests of this slab with Cl, CO and an adatom, a finer k-mesh than the energies' moved an energy of adsorption by up to 0.07 eV (5.8%), a wider cell (where the site was the same) by 0.02 eV (1.8%), and more held layers by 0.10 eV (8.0%), where the percentages are of those energies' mean size. The film is taken to be this form of the crystal, though it may grow in another, or be amorphous.", "method": "Plane-wave PAW DFT in our DFT code. rev-vdW-DF2 made the structures and vibrations, from starts that learned potentials proposed, and r²SCAN+rVV10, optB88-vdW and RPBE are single points on those structures. optB88-vdW is close kin to rev-vdW-DF2, so their agreement shows little, and RPBE has no dispersion, so it binds large fragments too weakly. A star marks what is adsorbed. Each fragment is alone in its cell on a clean face, where a film that grows is crowded and rough. Energies are electronic, with no zero-point energy unless they say so. The slab is Al64Cu24, with its lowest 48 atoms held, in a cell of 1.46 nm² by 25 Å, with a dipole correction. Its k-mesh is 3×3 for structures and 3×3 for energies, which are extrapolated from a Gaussian smearing of 0.2 eV. Each energy had a search for lower electronic states. rev-vdW-DF2's also tested for a magnet, and the other methods have spin only where it found one. Wavenumbers are with the slab held still, so by the reduced mass the stretch of a bond to one of its atoms is too low, by up to about half where that atom is much the lighter. Reactants and products are each at their lowest found, and apart, from runs that aren't among those timed here. Free molecules and solids were relaxed in rev-vdW-DF2 too, in cells and meshes of their own, and each method has one cutoff for them and the slab. Atoms count as bonded within 1.22 times the sum of their covalent radii plus 0.1 Å, and hollows of different stacking aren't told apart.", "search": "The learned potential PET-MAD began 18 scans and 40 guesses with the bonds half made, and refined the lowest, which it also tried at 24 other places. Another learned potential climbed from 32 copies of the lowest tops. DFT tried 4 of the lowest paths, and a lower one may exist. Moves between sites and conformers are taken to be faster than the step. One calculator jumped between all these structures, which is the likely cause of any warning on its trajectory's energy.", "known_errors": ["Against 15 barriers of small molecules on Ru, Rh, Ir and NiAl, derived from measurements (three are those of functionals that match molecular beams, one of them RPBE), the mean absolute error was 0.41 eV (46% of the mean size) in rev-vdW-DF2, 0.50 (55%) in r²SCAN+rVV10, 0.35 (39%) in optB88-vdW and 0.16 (18%) in RPBE. On average rev-vdW-DF2 put the 7 from the gas 0.56 eV (77%) too low, the 5 splittings on the surface 0.29 eV (31%) too low and the 3 recombinations 0.28 eV (22%) too high. In rev-vdW-DF2, 29 differences between them of over 0.2 eV (0.87 on average) were 58% off, and 86% had the right sign. So rev-vdW-DF2 missed our pass mark (0.2 eV and 25%, with differences under 50% off and 85% right in sign). RPBE met it. Trends between faces are barely tested. No measured case had a halogen, a precursor or a large ligand, or was on Mo or a silicide.", "A random 162 steps were searched again on PET-MAD alone, about three times as hard and from another seed. In rev-vdW-DF2 its top was over 0.1 eV lower (about 14% of a typical barrier) in 24, and that much higher in 11. Only 10 of the lower ones were converged saddles that lead to the products, and those were at most 0.5 eV lower.", "As a test of the program alone, VASP made r²SCAN+rVV10 single points on the same structures for 1099 steps of smaller fragments without spin. Its barriers differed from our DFT code's by a mean 0.004 eV (0.6% of their mean size), and by at most 0.03."], "outcome": "The top is a saddle that was converged on DFT's forces, with a negative curvature along its mode. DFT relaxations from its two sides gave the structures before and after it. Those could stop at 0.05 eV/Å, so either may be a shelf and no true minimum.", "top_above_the_reactants_eV": {"rev-vdW-DF2": 1.27, "r²SCAN+rVV10": 1.27, "optB88-vdW": 1.34, "RPBE": 1.5, "range": "0.23 eV, 17% of their mean size (0.07 eV without RPBE)"}, "top_above_the_free_molecule_eV": {"rev-vdW-DF2": 0.22, "r²SCAN+rVV10": 0.15, "optB88-vdW": 0.2, "RPBE": 1.43, "range": "1.28 eV, 256% of their mean size (0.07 eV without RPBE)", "signs": "agree"}, "reaction_energy_eV": {"rev-vdW-DF2": 0.01, "r²SCAN+rVV10": 0.06, "optB88-vdW": -0.07, "RPBE": 0.15, "range": "0.22 eV, of values near zero (0.13 eV without RPBE)", "signs": "differ"}, "rates": {"about": "By transition-state theory, at kT/h over the highest in free energy of the top and the two sides, with no tunnelling, diffusion or count of equivalent paths. Where two fragments meet, a constant is per site, and is to be multiplied by both coverages. The adsorbate's atoms vibrate harmonically on a rigid slab, with imaginary modes and those under 50 cm⁻¹ raised to that, which understates the entropy of what is loosely bound.", "°C": [200, 300, 400], "forward": {"rev-vdW-DF2_zero_point_change_to_the_top_eV": -0.19, "rev-vdW-DF2_prefactor_over_the_top_at_300_°C_per_s": "1.1e+12", "log10_rate_constant_per_s": {"rev-vdW-DF2": [0.5, 2.6, 4.0], "r²SCAN+rVV10": [0.6, 2.6, 4.0], "optB88-vdW": [-0.2, 2.0, 3.5], "RPBE": [-1.9, 0.5, 2.3], "range": [2.5, 2.1, 1.7], "range_without_RPBE": [0.8, 0.6, 0.5]}}, "backward": {"rev-vdW-DF2_zero_point_change_to_the_top_eV": -0.04, "rev-vdW-DF2_prefactor_over_the_top_at_300_°C_per_s": "5.3e+12", "log10_rate_constant_per_s": {"rev-vdW-DF2": [-0.4, 1.9, 3.6], "r²SCAN+rVV10": [0.3, 2.5, 4.0], "optB88-vdW": [-1.9, 0.7, 2.5], "RPBE": [-1.3, 1.1, 2.9], "range": [2.2, 1.8, 1.5], "range_without_RPBE": [2.2, 1.8, 1.5]}}, "from_the_gas": {"about": "Of an ideal gas that is trapped at every collision, and then either leaves or takes this step, on 15 sites a nm².", "collisions_per_site_and_s_at_10_Pa": [8600.0, 7900.0, 7300.0], "log10_chance_per_collision": {"rev-vdW-DF2": [-7.0, -6.7, -6.5], "r²SCAN+rVV10": [-6.2, -6.1, -5.9], "optB88-vdW": [-6.8, -6.5, -6.3], "RPBE": [-20.0, -17.4, -15.6], "range": [13.8, 11.3, 9.7], "range_without_RPBE": [0.8, 0.6, 0.6]}}}, "in_rev-vdW-DF2": {"apart": {"CH3CH2CH2N(CH3)CH3*": "N to 1 Al", "CH3CHCH2N(CH3)CH3*": "C to 1 Al; N to 1 Al", "H*": "H to 1 Al"}, "along_the_path": {"before": {"eV_against_the_top_on_the_structures_mesh": -1.28, "parting_C5–H6_Å": 1.11, "bonded": "N to 1 Al"}, "top": {"eV_against_the_top_on_the_structures_mesh": 0.0, "parting_C5–H6_Å": 1.56, "bonded": "C to 1 Al; H to 2 Al; N to 1 Al"}, "after": {"eV_against_the_top_on_the_structures_mesh": -1.16, "parting_C5–H6_Å": 3.01, "bonded": "C to 1 Al; H to 2 Al; N to 1 Al"}}, "at_the_top": {"bonds_to_the_slab_Å": {"C5–Al(s)": [2.33], "H6–Al(s)": [1.92, 1.93], "N11–Al(s)": [2.19]}, "own_bonds_Å": {"C1–C5": 1.52, "C5–C8": 1.52, "C8–N11": 1.5, "N11–C12": 1.49, "N11–C16": 1.49}, "bader_charge_e": -1.06, "bader_charges_e": {"C1": 0.01, "C5": -0.35, "C8": 0.29, "N11": -1.1, "C12": 0.27, "C16": 0.28}, "work_function_eV": {"clean": 4.06, "with_it": 3.25}, "largest_move_of_a_slab_atom_Å": 0.45, "wavenumbers_cm-1": "1137i 67 81 92 162 174 188 208 233 264 277 311 360 380 432 484 493 730 811 869 896 919 968 991 1032 1069 1076 1088 1154 1169 1212 1243 1257 1286 1346 1361 1382 1406 1419 1421 1426 1430 1435 1442 1452 2864 2888 2904 2910 2914 2925 2936 2987 2992 2996 3017 3028", "structure_Å": "C1 0.00 0.00 2.96; H2 -0.04 1.03 2.55; H3 0.04 0.09 4.06; H4 -0.94 -0.50 2.70; C5 1.20 -0.75 2.41; H6 1.69 0.00 1.13; H7 1.13 -1.83 2.61; C8 2.48 -0.19 3.03; H9 2.52 0.90 2.83; H10 2.48 -0.33 4.13; N11 3.74 -0.78 2.48; C12 3.86 -2.18 2.96; H13 3.07 -2.80 2.52; H14 3.78 -2.20 4.06; H15 4.83 -2.58 2.65; C16 4.88 -0.01 3.02; H17 4.87 -0.03 4.12; H18 5.82 -0.45 2.66; H19 4.82 1.03 2.67; Al(s) 0.65 -1.36 0.23; Al(s) 1.81 1.43 -0.14; Al(s) 3.71 -0.58 0.30"}}, "notes": ["No barrier was sought between the gas and its adsorbed state."], "run_times": ["a search for a fragment's poses with the learned potential PET-MAD (107 atoms): 325 s on 16 vCPUs (AMD EPYC).", "a search for a step's saddles with the learned potential PET-MAD (107 atoms): 530 s on 16 vCPUs (AMD EPYC).", "rev-vdW-DF2 search for a saddle and its ends in our DFT code, with the learned potential PET-MAD choosing the steps, 2 runs (107 atoms): 934 to 1,729 s each on 16 vCPUs (AMD EPYC).", "rev-vdW-DF2 relaxation of a slab in our DFT code (88 atoms): 45 s on 16 vCPUs (AMD EPYC).", "rev-vdW-DF2 single point on a slab in our DFT code, with a search for lower electronic states, 3 runs (88 to 107 atoms): 29 to 331 s each on 16 vCPUs (AMD EPYC).", "r²SCAN+rVV10 single point on a slab in our DFT code, with a search for lower electronic states, 2 runs (88 to 107 atoms): 112 to 180 s each on 16 vCPUs (AMD EPYC).", "optB88-vdW single point on a slab in our DFT code, with a search for lower electronic states, 2 runs (88 to 107 atoms): 32 to 76 s each on 16 vCPUs (AMD EPYC).", "RPBE single point on a slab in our DFT code, with a search for lower electronic states, 2 runs (88 to 107 atoms): 34 to 62 s each on 16 vCPUs (AMD EPYC).", "searches for saddles and their ends with a learned potential, and not DFT (107 atoms): 6 s on one shared H100.", "rev-vdW-DF2 force constants of an adsorbate by finite differences in our DFT code, 4 runs (107 atoms): 865 to 1,017 s each on 16 vCPUs (AMD EPYC)."]}